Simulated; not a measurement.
{"material": "amorphous SiO₂/largely crystalline HfO₂ with an oxide layer of 75% Rb and 25% Ta", "family": "dipole layers between amorphous silica and largely crystalline hafnia", "design": {"dopant": "Ta", "codopant": "Rb", "share": 75}, "added_cations_1e14_per_cm2": {"Rb": 5.44, "Ta": 1.81}, "method": "Learned potentials made this structure. NEP89 quenched the two films, and PET-MAD relaxed them, and then, with every mass set to 25 u, melted the middle of the stack at 5000 K, held it at 3200 K for 4.5 ps, cooled it to 1400 K in 9 ps and then to 100 K, and relaxed it. r²SCAN at 500 eV (PAW, Γ point, dipole correction) then relaxed it for up to 12 steps, towards 0.12 eV/Å. Atoms tagged 0 stayed where the potentials put them, and those tagged 2 moved as one body. The undoped stacks' and crystalline oxides' values were calculated beforehand in the DFT code, with the same PAW files. A threshold shift is the vacuum step of a blank, which is the same stack with a layer of HfO₂, less this stack's.", "check_against_measurements": "This method missed its check: for six elements, differences between mean shifts were 0.32 V off, where 0.25 was allowed and predicting no change gives 0.44. That supports a large change's direction, and not its size. The other quantities are unchecked. No measured shift was compared for Rb.", "limits": "There is no silicon channel, gate metal or fixed charge, and the layer was put at the interface by hand. The potentials have no explicit long-range electrostatics. PET-MAD's energies favour large dipoles more than r²SCAN's do, so it probably exaggerates differences between layers. The slab's free faces can set its gap. The melt's height is fixed by an assumed volume for each oxide, which the added thickness mostly repeats.", "note": "This is one small glass. Its step scatters from glass to glass by 0.6 to 1.2 V, depending on the layer, so only the mean of many is a prediction. A state's shares are as the DFT code divides it among the atoms, and another division would give other shares.", "zero_of_the_shifts": "The blank only adds HfO₂ to HfO₂, which should shift nothing, yet its vacuum step lies 0.26 ± 0.05 V from that of the stack with no layer, for an unknown cause. So the zero of these shifts is unsure by about that much, and those from the blank were mostly more negative than the measured ones.", "threshold_shift_of_all_cells_V": {"mean": -1.514, "standard_error": 0.102, "cells": 122, "mean_from_the_stack_with_no_layer": -1.242}, "r2SCAN": {"vacuum_step_hafnia_less_silica_eV": -0.027, "slab_gap_eV": 3.695, "highest_filled_state_shares": {"O": 0.93, "Si": 0.04, "Hf": 0.01, "Rb": 0.01, "Ta": 0.0}, "lowest_empty_state_shares": {"O": 0.63, "Si": 0.3, "Hf": 0.01, "Rb": 0.03, "Ta": 0.03}, "threshold_shift_V": -1.649, "largest_force_left_eV_per_angstrom": 0.796, "dopants": {"Rb": {"effective_coordination_number": 5.07, "oxygen_bond_angstrom": 2.869, "share_of_its_oxygens_on_Si": 0.48, "share_of_its_oxygens_on_Hf": 0.6}, "Ta": {"effective_coordination_number": 4.1, "oxygen_bond_angstrom": 1.892, "share_of_its_oxygens_on_Si": 0.33, "share_of_its_oxygens_on_Hf": 0.44}}, "Si_O_Si_bridges": 42, "oxygens_on_one_Si": 11, "O_O_bonds": 0}, "structure_from_the_learned_potentials": {"cell_angstrom": [10.5, 10.5, 30.0], "elements": "O O O O Si O O Si Si Si O O Si O O O O Si Si O O O O O Si Si O Si O O O O O Si Si Si O Si Si Si Si O O O O O O Si O O O O O O O O O O Si Si Si O O Si O O Si O O O Si O O O Hf O O Hf O O O Hf O O Hf O Hf Hf O O O O Hf Hf Hf O O O Hf Hf O O O O O O O Hf Hf Hf Hf O O Hf Hf O O O O Hf O O Hf Hf O Hf O Hf O O O Hf O O O O O O Hf O O O O O Rb O Ta Rb O O O Rb O Rb Rb O Ta O O Rb", "tags": "0100101111100111011011101001101010000000011100100110101000010000011011102121121212222122211211122112222222111111122211111211211212121212222212111111111111111111", "positions_angstrom": [[6.782, 2.084, 7.722], [9.029, 8.681, 10.819], [2.41, 1.189, 8.52], [6.141, 0.869, 5.483], [7.894, 4.931, 16.321], [6.708, 7.78, 6.751], [5.381, 8.83, 10.223], [10.367, 1.111, 11.725], [10.245, 4.87, 9.926], [6.234, 8.862, 13.324], [2.164, 3.333, 12.787], [4.824, 8.987, 5.604], [7.979, 6.825, 7.169], [4.598, 4.331, 12.885], [6.452, 5.12, 17.113], [9.625, 6.179, 10.61], [10.348, 5.186, 8.404], [2.397, 0.407, 9.979], [8.575, 7.342, 10.077], [9.706, 1.882, 8.125], [1.312, 0.971, 11.026], [10.431, 7.833, 12.861], [7.151, 6.808, 10.589], [5.014, 4.557, 7.92], [5.244, 10.314, 10.916], [10.426, 5.354, 6.789], [1.465, 5.712, 6.337], [0.704, 3.374, 13.551], [2.114, 9.355, 9.563], [2.702, 5.34, 8.615], [10.438, 3.56, 10.64], [10.083, 3.88, 6.233], [10.224, 2.266, 12.861], [9.359, 0.531, 8.959], [7.016, 2.098, 6.11], [4.957, 0.007, 6.211], [5.346, 5.989, 5.661], [6.513, 0.741, 8.58], [1.21, 9.049, 8.243], [5.143, 7.518, 6.271], [9.977, 2.309, 6.578], [7.879, 8.714, 13.169], [9.895, 10.351, 12.653], [0.064, 4.876, 13.249], [9.336, 6.486, 6.294], [7.905, 10.429, 8.598], [3.747, 0.392, 10.856], [2.366, 6.455, 7.488], [0.948, 1.643, 6.244], [5.792, 10.212, 12.435], [6.091, 0.949, 10.115], [7.331, 5.355, 7.358], [4.762, 6.207, 10.052], [8.602, 1.874, 5.77], [3.728, 3.854, 10.421], [1.222, 7.476, 8.033], [6.362, 3.542, 5.709], [3.753, 7.246, 7.134], [2.174, 0.802, 6.924], [5.624, 7.331, 10.83], [5.979, 4.816, 6.639], [10.334, 9.829, 8.518], [5.356, 10.391, 7.808], [4.13, 4.898, 9.236], [1.809, 9.721, 6.895], [2.404, 5.724, 11.81], [3.309, 4.288, 12.005], [3.577, 0.885, 6.103], [9.306, 1.032, 10.496], [2.086, 6.572, 14.529], [9.291, 8.895, 12.422], [8.545, 7.534, 8.489], [7.722, 5.422, 22.691], [9.271, 1.382, 20.911], [2.47, 6.541, 22.987], [2.359, 6.987, 20.839], [1.958, 1.684, 16.952], [9.472, 1.289, 22.989], [9.367, 9.275, 20.619], [7.72, 7.948, 22.499], [5.957, 3.899, 19.837], [4.22, 3.957, 24.087], [4.212, 2.7, 22.504], [5.971, 7.913, 24.45], [2.47, 1.292, 22.989], [8.479, 6.486, 16.14], [5.972, 6.539, 22.982], [4.22, 9.206, 24.085], [2.473, 5.107, 24.517], [0.777, 4.312, 18.594], [2.839, 9.365, 19.964], [0.718, 7.947, 22.501], [9.266, 7.961, 17.182], [4.288, 2.659, 20.354], [6.013, 5.692, 18.969], [5.974, 5.105, 24.511], [0.719, 2.698, 22.506], [6.043, 6.659, 20.872], [9.42, 0.326, 19.166], [5.972, 1.29, 22.987], [9.472, 2.662, 24.459], [2.468, 7.914, 24.457], [5.971, 10.354, 24.514], [2.472, 10.356, 24.515], [4.22, 0.175, 22.695], [7.72, 2.698, 22.503], [4.498, 6.9, 18.719], [9.624, 5.393, 19.134], [7.661, 2.613, 20.363], [1.041, 3.173, 20.449], [4.224, 8.013, 20.387], [0.602, 9.703, 18.84], [8.238, 9.224, 18.311], [0.721, 9.203, 24.086], [7.722, 9.202, 24.084], [9.472, 10.352, 24.516], [0.685, 3.273, 15.154], [0.575, 1.788, 19.048], [7.92, 1.616, 18.712], [0.335, 2.836, 17.118], [9.693, 6.698, 20.826], [7.722, 0.173, 22.697], [0.705, 8.182, 20.328], [7.665, 8.179, 20.352], [9.47, 7.911, 24.453], [2.354, 0.498, 18.842], [2.805, 4.014, 20.332], [7.723, 3.956, 24.084], [5.997, 1.568, 20.939], [9.47, 5.105, 24.513], [4.061, 1.53, 18.777], [0.722, 3.954, 24.09], [2.41, 1.529, 20.839], [5.97, 2.665, 24.455], [5.958, 9.109, 20.128], [0.722, 0.171, 22.696], [0.723, 5.42, 22.697], [2.47, 2.664, 24.461], [9.473, 6.539, 22.984], [4.212, 7.95, 22.501], [9.98, 1.013, 16.805], [4.22, 5.424, 22.696], [7.724, 4.064, 15.017], [2.623, 9.776, 17.1], [3.923, 1.632, 14.374], [7.849, 6.607, 18.926], [1.139, 10.443, 16.126], [2.372, 6.848, 17.167], [5.81, 8.98, 14.812], [0.074, 7.146, 18.482], [10.447, 8.901, 15.971], [7.422, 4.262, 12.392], [1.628, 0.26, 14.458], [8.153, 1.259, 14.816], [5.71, 10.174, 17.516], [9.371, 3.944, 20.438], [1.137, 6.39, 13.068], [5.555, 7.572, 12.452], [8.987, 4.282, 17.424], [5.007, 6.143, 14.886]]}, "structure_after_r2SCAN": {"cell_angstrom": [10.5, 10.5, 30.0], "elements": "O O O O Si O O Si Si Si O O Si O O O O Si Si O O O O O Si Si O Si O O O O O Si Si Si O Si Si Si Si O O O O O O Si O O O O O O O O O O Si Si Si O O Si O O Si O O O Si O O O Hf O O Hf O O O Hf O O Hf O Hf Hf O O O O Hf Hf Hf O O O Hf Hf O O O O O O O Hf Hf Hf Hf O O Hf Hf O O O O Hf O O Hf Hf O Hf O Hf O O O Hf O O O O O O Hf O O O O O Rb O Ta Rb O O O Rb O Rb Rb O Ta O O Rb", "tags": "0100101111100111011011101001101010000000011100100110101000010000011011102121121212222122211211122112222222111111122211111211211212121212222212111111111111111111", "positions_angstrom": [[6.782, 2.084, 7.722], [9.109, 8.541, 10.796], [2.41, 1.189, 8.52], [6.141, 0.869, 5.483], [8.134, 3.571, 15.854], [6.708, 7.78, 6.751], [5.45, 8.792, 10.16], [10.43, 0.962, 11.725], [10.453, 4.862, 9.935], [6.331, 8.721, 13.241], [2.432, 3.12, 12.738], [4.824, 8.987, 5.604], [7.979, 6.825, 7.169], [4.795, 4.34, 12.796], [6.7, 3.594, 16.674], [9.531, 5.976, 10.601], [10.348, 5.186, 8.404], [2.461, 0.353, 9.957], [8.592, 7.217, 10.067], [9.706, 1.882, 8.125], [1.358, 0.821, 11.005], [10.48, 7.551, 12.806], [7.139, 6.708, 10.498], [5.014, 4.557, 7.92], [5.31, 10.246, 10.889], [10.426, 5.354, 6.789], [1.465, 5.712, 6.337], [1.007, 3.101, 13.548], [2.184, 9.315, 9.509], [2.702, 5.34, 8.615], [11.102, 3.663, 10.606], [10.083, 3.88, 6.233], [10.41, 2.198, 12.746], [9.359, 0.531, 8.959], [7.016, 2.098, 6.11], [4.957, 0.007, 6.211], [5.346, 5.989, 5.661], [6.513, 0.741, 8.58], [1.21, 9.049, 8.243], [5.143, 7.518, 6.271], [9.977, 2.309, 6.578], [7.974, 8.554, 13.123], [10.003, 10.176, 12.622], [0.5, 4.666, 13.714], [9.336, 6.486, 6.294], [7.905, 10.429, 8.598], [3.812, 0.33, 10.833], [2.366, 6.455, 7.488], [0.948, 1.643, 6.244], [5.892, 10.099, 12.385], [6.122, 0.941, 10.121], [7.331, 5.355, 7.358], [4.715, 6.237, 9.996], [8.602, 1.874, 5.77], [3.787, 3.847, 10.411], [1.222, 7.476, 8.033], [6.362, 3.542, 5.709], [3.753, 7.246, 7.134], [2.174, 0.802, 6.924], [5.651, 7.282, 10.775], [5.979, 4.816, 6.639], [10.334, 9.829, 8.518], [5.356, 10.391, 7.808], [4.13, 4.898, 9.236], [1.809, 9.721, 6.895], [2.45, 5.635, 12.016], [3.436, 4.247, 12.031], [3.577, 0.885, 6.103], [9.345, 1.025, 10.504], [2.651, 6.273, 14.701], [9.428, 8.68, 12.404], [8.545, 7.534, 8.489], [8.078, 3.793, 22.32], [9.713, -0.18, 20.549], [2.826, 4.912, 22.616], [2.753, 5.615, 20.374], [2.316, 0.205, 16.318], [9.828, -0.34, 22.618], [9.705, 7.67, 20.305], [8.076, 6.319, 22.128], [6.33, 2.302, 19.435], [4.576, 2.328, 23.716], [4.568, 1.071, 22.133], [6.327, 6.284, 24.079], [2.826, -0.337, 22.618], [8.579, 5.168, 15.708], [6.328, 4.91, 22.611], [4.576, 7.577, 23.714], [2.829, 3.478, 24.146], [1.084, 2.678, 18.218], [3.903, 8.071, 19.256], [1.073, 6.318, 22.13], [9.67, 6.401, 16.761], [4.604, 1.149, 19.994], [6.38, 4.107, 18.568], [6.33, 3.476, 24.14], [1.074, 1.069, 22.135], [6.406, 5.034, 20.484], [9.872, -1.3, 18.893], [6.328, -0.339, 22.616], [9.827, 1.033, 24.088], [2.824, 6.285, 24.086], [6.326, 8.725, 24.143], [2.828, 8.727, 24.144], [4.576, -1.454, 22.324], [8.076, 1.068, 22.132], [4.897, 5.339, 18.304], [9.933, 3.77, 18.699], [7.992, 1.001, 19.995], [1.336, 1.486, 20.064], [4.678, 6.465, 19.984], [1.16, 8.118, 18.793], [8.751, 7.685, 17.892], [1.076, 7.574, 23.715], [8.077, 7.573, 23.713], [9.828, 8.723, 24.144], [1.214, 2.454, 15.033], [0.94, 0.165, 18.533], [8.385, 0.009, 18.349], [0.715, 1.294, 16.663], [9.994, 5.055, 20.438], [8.077, -1.456, 22.326], [0.966, 6.48, 19.982], [8.073, 6.507, 20.027], [9.826, 6.282, 24.082], [2.814, -1.056, 18.367], [3.044, 2.446, 20.069], [8.078, 2.327, 23.713], [6.308, -0.02, 20.533], [9.826, 3.476, 24.142], [4.304, 0.297, 18.274], [1.077, 2.325, 23.719], [2.752, -0.089, 20.434], [6.326, 1.036, 24.084], [6.476, 7.519, 19.869], [1.077, -1.458, 22.325], [1.079, 3.791, 22.326], [2.826, 1.035, 24.09], [9.829, 4.91, 22.613], [4.568, 6.321, 22.13], [10.403, -0.475, 16.108], [4.576, 3.795, 22.325], [8.041, 2.783, 14.506], [2.883, 8.271, 16.682], [3.884, 0.816, 14.13], [8.201, 5.02, 18.502], [1.532, 8.921, 15.562], [2.758, 4.504, 16.875], [5.918, 8.833, 14.735], [0.433, 5.53, 18.069], [10.844, 7.309, 15.487], [7.35, 3.528, 12.078], [2.108, -1.498, 13.877], [7.87, 0.242, 15.349], [6.11, 8.813, 17.514], [9.65, 2.342, 20.009], [1.396, 6.313, 13.452], [5.593, 7.492, 12.387], [9.266, 2.887, 16.925], [5.41, 5.935, 14.942]]}, "run_times": ["melt and quench of 2 cells with the learned potential PET-MAD, 64 runs (160 atoms): 2,483 to 6,581 s each on 4 vCPUs (AMD EPYC, Intel Xeon).", "r²SCAN relaxation, 122 runs (160 atoms): 119 to 1,539 s each on 16 vCPUs (AMD EPYC, Intel Xeon).", "HSE06 single point, 3 runs (160 atoms): 380 to 467 s each on 16 vCPUs (AMD EPYC)."]}